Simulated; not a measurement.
{"step": "CH3NC(CH3)NCH2* → CH3NC(CH3)NCH* + H*", "face": "Rh(111)", "about": "Part of a network of reactions for the thermal atomic layer deposition of Rh on itself. The slab was cut from the crystal at rev-vdW-DF2's lattice (a = 3.811 Å), and is 6.6 Å thick, with its lowest 50% of atoms held. In rev-vdW-DF2's tests of this slab with Cl, CO and an adatom, a finer k-mesh than the energies' moved an energy of adsorption by up to 0.01 eV (0.6%), a wider cell (where the site was the same) by 0.04 eV (2.1%), and more held layers by 0.06 eV (3.0%), where the percentages are of those energies' mean size. The clean slab has no moment in rev-vdW-DF2, but r²SCAN+rVV10 has a magnetic state that is 3 meV an atom lower, which isn't used.", "method": "Plane-wave PAW DFT in our DFT code. rev-vdW-DF2 made the structures and vibrations, from starts that learned potentials proposed, and r²SCAN+rVV10, optB88-vdW and RPBE are single points on those structures. optB88-vdW is close kin to rev-vdW-DF2, so their agreement shows little, and RPBE has no dispersion, so it binds large fragments too weakly. A star marks what is adsorbed. Each fragment is alone in its cell on a clean face, where a film that grows is crowded and rough. Energies are electronic, with no zero-point energy unless they say so. The slab is Rh64, with its lowest 32 atoms held, in a cell of 1.01 nm² by 25 Å, with a dipole correction. Its k-mesh is 2×2 shifted for structures and 3×3 shifted for energies, which are extrapolated from a Gaussian smearing of 0.2 eV. Each energy had a search for lower electronic states. rev-vdW-DF2's also tested for a magnet, and the other methods have spin only where it found one. Wavenumbers are with the slab held still, so by the reduced mass the stretch of a bond to one of its atoms is too low, by up to about half where that atom is much the lighter. Reactants and products are each at their lowest found, and apart, from runs that aren't among those timed here. Free molecules and solids were relaxed in rev-vdW-DF2 too, in cells and meshes of their own, and each method has one cutoff for them and the slab. Atoms count as bonded within 1.22 times the sum of their covalent radii plus 0.1 Å, and hollows of different stacking aren't told apart.", "search": "The learned potential PET-MAD began 18 scans and 40 guesses with the bonds half made, and refined the lowest, which it also tried at 24 other places. Another learned potential climbed from 32 copies of the lowest tops. DFT tried 2 of the lowest paths, and a lower one may exist. Moves between sites and conformers are taken to be faster than the step. One calculator jumped between all these structures, which is the likely cause of any warning on its trajectory's energy.", "known_errors": ["Against 15 barriers of small molecules on Ru, Rh, Ir and NiAl, derived from measurements (three are those of functionals that match molecular beams, one of them RPBE), the mean absolute error was 0.41 eV (46% of the mean size) in rev-vdW-DF2, 0.50 (55%) in r²SCAN+rVV10, 0.35 (39%) in optB88-vdW and 0.16 (18%) in RPBE. On average rev-vdW-DF2 put the 7 from the gas 0.56 eV (77%) too low, the 5 splittings on the surface 0.29 eV (31%) too low and the 3 recombinations 0.28 eV (22%) too high. In rev-vdW-DF2, 29 differences between them of over 0.2 eV (0.87 on average) were 58% off, and 86% had the right sign. So rev-vdW-DF2 missed our pass mark (0.2 eV and 25%, with differences under 50% off and 85% right in sign). RPBE met it. Trends between faces are barely tested. No measured case had a halogen, a precursor or a large ligand, or was on Mo or a silicide.", "A random 162 steps were searched again on PET-MAD alone, about three times as hard and from another seed. In rev-vdW-DF2 its top was over 0.1 eV lower (about 14% of a typical barrier) in 24, and that much higher in 11. Only 10 of the lower ones were converged saddles that lead to the products, and those were at most 0.5 eV lower.", "As a test of the program alone, VASP made r²SCAN+rVV10 single points on the same structures for 1099 steps of smaller fragments without spin. Its barriers differed from our DFT code's by a mean 0.004 eV (0.6% of their mean size), and by at most 0.03."], "outcome": "The top is a saddle that was converged on DFT's forces, with a negative curvature along its mode. DFT relaxations from its two sides gave the structures before and after it. Those could stop at 0.05 eV/Å, so either may be a shelf and no true minimum.", "top_above_the_reactants_eV": {"rev-vdW-DF2": 0.63, "r²SCAN+rVV10": 0.59, "optB88-vdW": 0.73, "RPBE": 0.69, "range": "0.14 eV, 21% of their mean size (0.14 eV without RPBE)"}, "top_above_the_free_molecule_eV": {"rev-vdW-DF2": -2.42, "r²SCAN+rVV10": -2.85, "optB88-vdW": -2.26, "RPBE": -0.68, "range": "2.17 eV, 106% of their mean size (0.59 eV without RPBE)", "signs": "agree"}, "reaction_energy_eV": {"rev-vdW-DF2": -0.03, "r²SCAN+rVV10": -0.11, "optB88-vdW": 0.07, "RPBE": 0.04, "range": "0.18 eV, of values near zero (0.18 eV without RPBE)", "signs": "differ"}, "rates": {"about": "By transition-state theory, at kT/h over the highest in free energy of the top and the two sides, with no tunnelling, diffusion or count of equivalent paths. Where two fragments meet, a constant is per site, and is to be multiplied by both coverages. The adsorbate's atoms vibrate harmonically on a rigid slab, with imaginary modes and those under 50 cm⁻¹ raised to that, which understates the entropy of what is loosely bound.", "°C": [200, 300, 400], "forward": {"rev-vdW-DF2_zero_point_change_to_the_top_eV": -0.14, "rev-vdW-DF2_prefactor_over_the_top_at_300_°C_per_s": "5.4e+12", "log10_rate_constant_per_s": {"rev-vdW-DF2": [7.5, 8.5, 9.2], "r²SCAN+rVV10": [7.9, 8.8, 9.5], "optB88-vdW": [6.4, 7.6, 8.4], "RPBE": [6.8, 7.9, 8.7], "range": [1.5, 1.2, 1.1], "range_without_RPBE": [1.5, 1.2, 1.1]}}, "backward": {"rev-vdW-DF2_zero_point_change_to_the_top_eV": 0.0, "rev-vdW-DF2_prefactor_over_the_top_at_300_°C_per_s": "8.7e+12", "log10_rate_constant_per_s": {"rev-vdW-DF2": [5.9, 7.2, 8.1], "r²SCAN+rVV10": [5.4, 6.8, 7.7], "optB88-vdW": [5.9, 7.1, 8.0], "RPBE": [5.9, 7.2, 8.0], "range": [0.5, 0.4, 0.4], "range_without_RPBE": [0.5, 0.4, 0.4]}}, "from_the_gas": {"about": "Of an ideal gas that is trapped at every collision, and then either leaves or takes this step, on 15 sites a nm².", "collisions_per_site_and_s_at_10_Pa": [8800.0, 8000.0, 7400.0], "log10_chance_per_collision": {"rev-vdW-DF2": [0.0, 0.0, 0.0], "r²SCAN+rVV10": [0.0, 0.0, 0.0], "optB88-vdW": [0.0, 0.0, 0.0], "RPBE": [0.0, -0.1, -0.5], "range": [0.0, 0.1, 0.5], "range_without_RPBE": [0.0, 0.0, 0.0]}}}, "in_rev-vdW-DF2": {"apart": {"CH3NC(CH3)NCH2*": "C to 1 Rh; N to 2 Rh; N to 1 Rh", "CH3NC(CH3)NCH*": "C to 2 Rh; N to 2 Rh; N to 1 Rh", "H*": "H to 3 Rh"}, "along_the_path": {"before": {"eV_against_the_top_on_the_structures_mesh": -0.6, "parting_C1–H3_Å": 1.1, "bonded": "C to 1 Rh; N to 2 Rh; N to 1 Rh"}, "top": {"eV_against_the_top_on_the_structures_mesh": 0.0, "parting_C1–H3_Å": 1.49, "bonded": "C to 2 Rh; H to 1 Rh; N to 2 Rh; N to 1 Rh"}, "after": {"eV_against_the_top_on_the_structures_mesh": -0.67, "parting_C1–H3_Å": 2.83, "bonded": "C to 2 Rh; H to 3 Rh; N to 2 Rh; N to 1 Rh"}}, "at_the_top": {"bonds_to_the_slab_Å": {"C1–Rh(s)": [2.04, 2.15], "H3–Rh(s)": [1.64], "N4–Rh(s)": [2.09, 2.19], "N10–Rh(s)": [2.06]}, "own_bonds_Å": {"C1–N4": 1.38, "N4–C5": 1.39, "C5–C6": 1.5, "C5–N10": 1.3, "N10–C11": 1.45}, "bader_charge_e": -0.31, "bader_charges_e": {"C1": 0.23, "N4": -1.08, "C5": 1.0, "C6": 0.03, "N10": -1.08, "C11": 0.33}, "work_function_eV": {"clean": 5.43, "with_it": 3.82}, "d_band_centre_of_the_bonded_atoms_when_clean_eV": -1.77, "largest_move_of_a_slab_atom_Å": 0.15, "wavenumbers_cm-1": "774i 61 87 109 113 146 185 236 274 289 318 352 511 523 573 589 657 802 895 955 998 1055 1080 1116 1182 1202 1291 1352 1377 1406 1417 1432 1444 1551 1818 2910 2952 2958 3002 3005 3007 3052", "structure_Å": "C1 0.00 0.00 1.70; H2 -0.15 -0.69 2.54; H3 1.48 0.18 1.75; N4 -0.69 1.20 1.70; C5 -1.62 1.61 2.64; C6 -1.37 1.33 4.09; H7 -2.17 0.70 4.52; H8 -0.41 0.82 4.22; H9 -1.34 2.27 4.67; N10 -2.66 2.24 2.16; C11 -3.69 2.80 3.02; H12 -3.43 2.73 4.09; H13 -4.64 2.27 2.84; H14 -3.85 3.85 2.74; Rh(s) -1.42 -0.10 0.09; Rh(s) 1.31 -0.08 0.14; Rh(s) -0.08 2.31 0.04; Rh(s) -2.84 2.33 0.11"}}, "notes": ["No barrier was sought between the gas and its adsorbed state."], "run_times": ["a search for a fragment's poses with the learned potential PET-MAD (78 atoms): 223 s on 16 vCPUs (AMD EPYC).", "a search for a step's saddles with the learned potential PET-MAD (78 atoms): 1,564 s on 16 vCPUs (Intel Xeon).", "rev-vdW-DF2 search for a saddle and its ends in our DFT code, with the learned potential PET-MAD choosing the steps (78 atoms): 1,141 s on 16 vCPUs (Intel Xeon).", "rev-vdW-DF2 relaxation of a slab in our DFT code (64 atoms): 27 s on 16 vCPUs (AMD EPYC).", "rev-vdW-DF2 single point on a slab in our DFT code, with a search for lower electronic states, 3 runs (64 to 78 atoms): 18 to 1,267 s each on 16 vCPUs (AMD EPYC, Intel Xeon).", "r²SCAN+rVV10 single point on a slab in our DFT code, with a search for lower electronic states, 2 runs (64 to 78 atoms): 101 to 207 s each on 16 vCPUs (AMD EPYC).", "optB88-vdW single point on a slab in our DFT code, with a search for lower electronic states, 2 runs (64 to 78 atoms): 40 to 63 s each on 16 vCPUs (AMD EPYC).", "RPBE single point on a slab in our DFT code, with a search for lower electronic states, 2 runs (64 to 78 atoms): 29 to 178 s each on 16 vCPUs (AMD EPYC, Intel Xeon).", "searches for saddles and their ends with a learned potential, and not DFT (78 atoms): 20 s on one shared H100.", "rev-vdW-DF2 force constants of an adsorbate by finite differences in our DFT code, 3 runs (78 atoms): 338 to 1,710 s each on 16 vCPUs (AMD EPYC, Intel Xeon)."]}